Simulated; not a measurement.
{"formula": "Lu2NiTiO6", "space_group": "R-3", "property": "refractive index and optical absorption", "method": {"name": "r²SCAN+U by independent particles, moved to HSE06's gap, without excitons, local fields, phonons or spin–orbit coupling", "program": "dft", "known_error": "We have no test on magnets, and in our tests on 54 other crystals with direct gaps over 1.2 eV, it missed the refractive index measured below the gap by 3% on average."}, "notes": ["In a magnet one shift for all transitions is crude, and those within an ion's own shell, which colour many such crystals, are missing.", "r²SCAN puts lutetium's filled 4f level too high, so it may form the valence top here or mix into it, where a real crystal's doesn't.", "The onsets share the error of HSE06's gap. In our tests on 44 magnetic insulators of 3d metals, HSE06 missed the measured gap, mostly an edge of absorption, by 0.7 eV on average, and was usually too wide.", "The remaining notes are on the crystal's structure and ground state.", "In our tests on oxides of divalent Mn or Ni, the gap in r²SCAN with a U was mostly too narrow, by up to 1.8 eV.", "r²SCAN+U can choose the wrong magnetic order, or give one to a crystal that really has none."], "caution": "Some of these results are doubtful; see the notes after them.", "values": {"refractive_index_at_long_wavelengths": 2.14, "electronic_permittivity": 4.58, "refractive_index_at_589_nm": 2.19, "refractive_index_at_589_nm_by_polarisation": {"across c": 2.2, "along c": 2.19}, "birefringence_at_long_wavelengths": 0.014, "birefringence_at_589_nm": 0.011, "abbe_number": 29, "onset_of_direct_absorption_at_1_per_μm_eV": 4.57, "onset_above_band_gap_eV": 0.11, "onset_of_direct_absorption_at_10_per_μm_eV": 4.75, "direct_absorption_at_589_nm_per_μm": 0, "efficiency_of_an_ideal_solar_cell_0.5_μm_thick_by_direct_absorption_percent": 0.0}, "structure": {"cell": {"a": 5.434, "c": 13.355}, "sites": [["Lu", "6c", 0, 0, 0.2749], ["Ni", "3a", 0, 0, 0], ["Ti", "3b", 0, 0, 0.5], ["O", "18f", 0.0253, 0.4058, 0.2544]], "relaxed_in": "r²SCAN+U (U = 2.4 eV on Ni and 1.4 eV on Ti)", "starting_structure": "a calculated one from the Alexandria database"}, "ground_state": {"method": "r²SCAN+U", "program": "dft", "energy_above_hull_meV_per_atom": 92, "magnetic_order": "antiferromagnetic"}, "notes_on_the_results": {"notes": ["Every transition is moved up by 1.06 eV, which makes the least direct gap 4.49 eV, as in HSE06. The band gap in HSE06 is 4.46 eV, and without phonons nothing is absorbed between the two.", "The transition across r²SCAN+U's least direct gap is weak: its Kane energy 2|p|²/m is 0.10 eV, as a mean over polarisations (0.04 across c and 0.23 along c). That is summed over the 2 transitions within about 0.03 eV of the lowest. The first transition at that point whose mean Kane energy is 1 eV or more lies 0.98 eV higher.", "Some polarisation reaches 1 per μm at 4.53 eV, and at 4.65 eV all of them do, a spread of 0.13 eV. By axis, it is first reached at 4.61 eV across c and 4.53 eV along c.", "Up to 11 eV, the mean ε₂, smoothed by 0.1 eV, has peaks of 4.5 at 5.8 eV and 6.0 at 8.8 eV.", "The order of its spins splits polarisations that the given structure makes alike, so the spread of the onsets is unsure, and the birefringence may owe something to that order."]}, "run_times": {"this_property": ["HSE06 single point with band energies (20 atoms, 24 k-points, bands at 6 k-points, spin-polarised): 2.0 min on 16 vCPUs (Intel Xeon).", "r²SCAN+U single point with independent-particle optics (20 atoms, 200 k-points, 209 bands, k·p interpolation between the k-points, spin-polarised): 4.5 min on 16 vCPUs (Intel Xeon).", "r²SCAN+U single point with independent-particle optics (20 atoms, 200 k-points, 1 k-point for the optics, 70 empty bands, spin-polarised): 43 s on 16 vCPUs (AMD EPYC).", "Together these used 1.9 vCPU-hours."]}}